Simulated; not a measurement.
{"formula": "Sc6Bi5Te", "space_group": "C2/m", "property": "electric field gradients and quadrupole couplings", "method": {"name": "r²SCAN+rVV10", "program": "dft", "known_error": "In our tests on 74 crystals, 83 quadrupole couplings of various elements lay typically 10% from the measured ones, and within 25% four times in five, though small ones can be far off."}, "notes": ["The gradients are for atoms at rest. Vzz is the tensor's principal value of largest size. A coupling is the size of eQVzz/h, for the isotope's tabulated quadrupole moment Q (Stone, IAEA, INDC(NDS)-0833, 2021, and for Bi arXiv:2503.19488). A site's number counts its element's sites in the structure's order. The gradients are calculated with harder PAW data than usual, which can change the gradients at elements other than Bi by about a tenth.", "Spin–orbit coupling is left out, which can move the gradients at and beside Bi and Te. In our tests it moved some heavy elements' by next to nothing, and Bi's in Bi₂Se₃ by over half."], "caution": "Some of these results are doubtful; see the notes after them.", "structure": {"cell": {"a": 7.298, "b": 12.656, "c": 7.299, "beta": 109.45}, "sites": [["Sc", "4i", 0.2486, 0, 0.7513], ["Sc", "8j", 0.2488, 0.1675, 0.249], ["Bi", "2a", 0, 0, 0], ["Bi", "4g", 0, 0.3338, 0], ["Bi", "4h", 0, 0.1667, 0.5], ["Te", "2d", 0, 0.5, 0.5]], "relaxed_in": "r²SCAN+rVV10", "starting_structure": "a calculated one from the Alexandria database"}, "values": {"sites": {"Sc1": {"Vzz_1e21_V_per_m2": 0.87, "asymmetry": 0.08, "isotope": "45Sc", "quadrupole_coupling_size_MHz": 4.63, "highest_NQR_line_MHz": 0.991}, "Sc2": {"Vzz_1e21_V_per_m2": 0.95, "asymmetry": 0.06, "isotope": "45Sc", "quadrupole_coupling_size_MHz": 5.04, "highest_NQR_line_MHz": 1.08}, "Bi1": {"Vzz_1e21_V_per_m2": -2.64, "asymmetry": 0.44, "Vzz_axis": "towards a neighbouring Sc", "isotope": "209Bi", "quadrupole_coupling_size_MHz": 27.0, "highest_NQR_line_MHz": 4.42}, "Bi2": {"Vzz_1e21_V_per_m2": 0.91, "asymmetry": 0.32, "Vzz_axis": "at 80° to its shortest bond (to Sc)", "isotope": "209Bi", "quadrupole_coupling_size_MHz": 9.3, "highest_NQR_line_MHz": 1.54}, "Bi3": {"Vzz_1e21_V_per_m2": -0.64, "asymmetry": 0.84, "Vzz_axis": "along c", "isotope": "209Bi", "quadrupole_coupling_size_MHz": 6.48, "highest_NQR_line_MHz": 1.01}, "Te": {"Vzz_1e21_V_per_m2": 0.13, "asymmetry": 0.81}}}, "ground_state": {"method": "r²SCAN+rVV10", "program": "dft", "energy_above_hull_meV_per_atom": 5, "magnetic_order": "none"}, "notes_on_the_results": {"notes": ["At Bi2, a coarser mesh of k-points changes the gradient by 7%.", "At Bi3, a coarser mesh of k-points changes the gradient by 5%.", "By Löwdin's projections, Bi1's p orbital along the axis of Vzz holds 1.35 electrons, and the two across it 1.36 each on average; Bi2's p orbital along the axis of Vzz holds 1.36 electrons, and the two across it 1.35 each on average; Bi3's p orbital along the axis of Vzz holds 1.36 electrons, and the two across it 1.36 each on average. These counts move charge from anions to cations, so they compare only between sites with like neighbours, and to about 0.03 electron. In our tests an imbalance of under 0.2 electron followed the gradient poorly.", "At Sc1, Sc2 and Te, a coarser mesh of k-points may change the gradient by up to a quarter, or by 0.04 × 10²¹ V/m² where it is small.", "Where the asymmetry is near 1, Vzz's sign and axis say little."]}, "run_times": {"this_property": ["r²SCAN+rVV10 single point with electric field gradients, 2 runs (12 atoms, 800 eV cutoff): 43 s (288 k-points) and 64 s (600 k-points) on 16 vCPUs (AMD EPYC).", "r²SCAN+rVV10 single point (12 atoms, 288 k-points): 27 s on 16 vCPUs (AMD EPYC).", "Together these used 36 vCPU-minutes."]}}